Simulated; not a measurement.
{"formula": "Rb2SiF6", "space_group": "Fm-3m", "property": "lattice thermal conductivity", "of": {"temperature_K": 600}, "method": {"name": "the phonons' Boltzmann equation with three-phonon, four-phonon and isotope scattering, and wave-like tunnelling between branches, on forces from r²SCAN", "program": "The DFT code, phono3py 4.13 and FourPhonon 1.3, with our own scripts for the force constants", "known_error": "In our tests near 300 K, some in PBEsol, crystals that were too anharmonic for this method or had imaginary modes came out at 0.3 to 4 times the measured value."}, "notes": ["The crystal is taken as perfectly ordered, and any mixing of its elements on one kind of site, as in a solid solution, would usually lower the conductivity, and greatly if their masses differ widely.", "Wavevectors q are in the reciprocal axes of the conventional cell.", "The remaining notes are on the crystal's structure and ground state.", "The gap of a halide in r²SCAN is typically 25 to 35% too narrow, by our tests."], "caution": "Some of these results are doubtful; see the notes after them.", "structure": {"cell": {"a": 8.406}, "sites": [["Rb", "8c", 0.25, 0.25, 0.25], ["Si", "4a", 0, 0, 0], ["F", "24e", 0.202, 0, 0]], "relaxed_in": "r²SCAN", "starting_structure": "a calculated one from the Materials Project"}, "values": {"conductivity_W_per_m_K": null}, "ground_state": {"method": "r²SCAN", "program": "dft", "energy_above_hull_meV_per_atom": 0, "magnetic_order": "none"}, "notes_on_the_results": {"notes": ["The conductivity isn't settled, since at 600 K the calculated widths of its phonons are on average 26.3% of their frequencies, counting none as over 100%, and we trust this perturbation theory only up to 8%. Without four-phonon scattering, whose calculated rates are unsure once they are so high, the mean width would be 2.0%. The fitted force constants give no imaginary phonon.", "The solution itself came to 0.85 W/(m K), as a mean over directions. That and the figures below may be far off, and count as no values. In our tests, crystals that were too anharmonic mostly came out at 0.4 to 0.9 times their measured conductivities, but CuI at 4 times. The force constants were fitted to the forces in 56 randomly displaced supercells, with Born charges found by perturbation theory with r²SCAN.", "The heat capacity is 2.35 MJ/(m³ K). In displacements as large as classical thermal motion's, the cubic forces are 22% of the harmonic ones. The strongest bonds set that figure, which says little of a loosely held atom. Over all the modes, most of which carry little heat, the phonons' widths are on average 26.3% of their frequencies, and would be 2.0% without four-phonon scattering. Four-phonon collisions make 39% of the scattering of those that carry the heat.", "Half of the heat is carried by phonons below 41 cm⁻¹, and nine tenths below 78, in a spectrum that reaches 789 and whose widest gap runs from 498 to 642. Half is carried by free paths of over 3.6 nm, in modes that hold 1.9% of the heat capacity. Half is carried by phonons that are faster than 1.6 km/s, and half by those that live longer than 1.9 ps. These medians follow whichever modes still carry the heat, so more scattering can raise them.", "By frequency, in steps of 20 cm⁻¹ from zero, the shares of the heat are 16, 32, 33, 10, 2 and 2%, with 5% above 120. By branch, counted from the lowest at each wavevector, the first 6 carry 30, 30, 27, 1, 3 and 1%, and the other 21 together 7%.", "These are the 8 modes with the largest shares of the heat on this mesh of 1,331 wavevectors, each with its number of equivalent wavevectors, its frequency, speed and lifetime, and their joint share: branch 3 at q = (1/11, 1/11, 1/11), ×8, 20 cm⁻¹, 3.1 km/s, 6.0 ps, 4.0%; branch 3 at q = (3/11, 1/11, 1/11), ×24, 37 cm⁻¹, 3.0 km/s, 2.8 ps, 3.6%; branch 3 at q = (2/11, 0, 0), ×6, 22 cm⁻¹, 3.0 km/s, 7.2 ps, 3.2%; branch 3 at q = (2/11, 2/11, 0), ×12, 32 cm⁻¹, 3.0 km/s, 4.3 ps, 3.0%; branch 2 at q = (1/11, 1/11, 1/11), ×8, 10 cm⁻¹, 1.6 km/s, 14 ps, 2.5%; branch 1 at q = (1/11, 1/11, 1/11), ×8, 10 cm⁻¹, 1.6 km/s, 14 ps, 2.5%; branch 3 at q = (3/11, 3/11, 1/11), ×24, 48 cm⁻¹, 2.9 km/s, 1.8 ps, 1.9%; branch 1 at q = (5/11, 3/11, 1/11), ×48, 34 cm⁻¹, 1.5 km/s, 3.3 ps, 1.9%. The modes nearest Γ also stand for the longer waves that the mesh misses, so their shares, and those of the lowest frequencies, depend on the mesh. The four-phonon rates are sampled at random, so the lifetime and share of a mode that is scattered mostly that way can be far off.", "It would be 95% higher without four-phonon scattering, the same with one isotope of each element, and the same by relaxation times. The rise without four-phonon scattering is more than those collisions' share suggests, partly since it rests on modes with little other scattering, which are sampled coarsely. Tunnelling between modes gives 48% of it, or 0.41 W/(m K), which is left out of the shares of the heat above. Our own correction for the longest sound waves, which phono3py's mesh samples poorly, gives 4% of the conductivity. In grains of 100 nm, whose walls scatter every phonon, it is 0.82 W/(m K), or 96% as much. Of the heat in those grains, tunnelling aside, half is carried below 43 cm⁻¹ and nine tenths below 79, and the lowest three branches carry 87%. Tunnelling isn't calculated again for the mean values without four-phonon scattering, with one isotope of each element and in grains, but is held at 0.41 W/(m K).", "By the fitted force constants, the lowest optical mode at Γ is 85 cm⁻¹, with 100% of its kinetic energy on Rb; and the lowest mode of the waves that double the cell, at L, is 41 cm⁻¹, moving the atoms mostly across the wavevector, with 52% of its kinetic energy on Rb, 37% on F and 10% on Si.", "At 600 K its phonons are strongly damped. Heat then also shifts their frequencies, which is left out, and can change the value by a third or more.", "A separate calculation of its harmonic spectrum, by frozen waves, found no imaginary mode at its own wavevectors."]}, "run_times": {"this_property": ["Drawing of randomly displaced supercells: 1 s on 4 vCPUs (AMD EPYC).", "r²SCAN single point, 58 runs: from 8 s (36 atoms, 4 k-points) to 31 s (45 atoms, 2×2×2 k-mesh) on 4 vCPUs (AMD EPYC), summing to 15 min.", "r²SCAN single point, 2 runs (45 atoms, 12 k-points): 12 to 13 s each on 16 vCPUs (AMD EPYC).", "r²SCAN DFPT permittivity and Born charges with their ground state (9 atoms, 4×4×4 k-mesh, further k-points of its own for the field's response): 16 s on 4 vCPUs (AMD EPYC).", "phono3py and FourPhonon, phonon Boltzmann transport with three-phonon scattering and randomly sampled four-phonon processes, after a fit of force constants to given forces (9 atoms, 1,331 three-phonon q-points): 61 s on 16 vCPUs (AMD EPYC).", "Together these used 84 vCPU-minutes."]}}